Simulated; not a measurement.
{"formula": "AgAuF4", "space_group": "I4/mcm", "property": "surface energy and band edges", "of": {"face": "(1 1 2)", "termination": "F, with 2 F at 1.11 Å beneath it as cut"}, "method": {"name": "r²SCAN on a slab, with HSE06 for the band edges that are marked so", "program": "dft", "known_error": "In our tests on ten faces, ionisation energies were on average 0.4 eV off in HSE06 and 0.8 in r²SCAN, and up to 1.1 and 1.7 too low (MgO), and seven faces' affinities 0.3 and 0.4 eV off on average, and up to 0.9 and 1.2; the surface energy is untested."}, "notes": ["The cut isn't flat, but goes round some atoms.", "The cut breaks 14.7 Ag–F (2.50 Å) bonds per nm², for the two new faces together.", "The slab is bare and stoichiometric. A learned potential (PET-OMat) chose its cut and starting positions, from which r²SCAN relaxed it, with its middle held. A reconstruction may have been missed.", "The values leave out spin–orbit coupling.", "The remaining notes are on the crystal's structure and ground state.", "r²SCAN puts Cu's and Ag's filled d levels too high, so such a compound's gap is typically 1 to 2 eV too narrow, and can close."], "structure": {"cell": {"a": 5.731, "c": 10.746}, "sites": [["Ag", "4a", 0, 0, 0.25], ["Au", "4d", 0, 0.5, 0], ["F", "16l", 0.1709, 0.6709, 0.1277]], "relaxed_in": "r²SCAN", "starting_structure": "a measured one from the Crystallography Open Database", "slab": {"atoms": 72, "thickness_A": 19.4, "surface_cell": {"a": 6.73, "b": 8.11, "gamma": 90.0}}}, "values": {"surface_energy_J_per_m2": 0.31, "ionisation_energy_eV": 7.51, "electron_affinity_eV": 6.23, "ionisation_energy_hse06_eV": 8.47, "electron_affinity_hse06_eV": 5.8, "gap_at_face_eV": 1.28, "tensile_surface_stress_averaged_over_directions_N_per_m": 0.1, "outer_atoms_move_out_from_slab_middle_A": {"F": -0.02}}, "ground_state": {"method": "r²SCAN", "program": "dft", "energy_above_hull_meV_per_atom": 0, "magnetic_order": "none"}, "run_times": {"this_property": ["The learned potential PET-OMat, first guess at the structure, which DFT may not use (12 atoms): 14 s on 4 vCPUs (AMD EPYC).", "The learned potential PET-OMat, screening and relaxations of candidate slabs, 3 runs (at most 128 atoms): from 65 s (1 face) to 6.2 min (12 faces) on 16 vCPUs (Intel Xeon), summing to 8.9 min.", "r²SCAN relaxation in a fixed cell, 7 runs (cell with vacuum): from 9 s (24 atoms, 9 k-points, 7 steps) to 50 s (72 atoms, 6 k-points, 4 steps) on 16 vCPUs (AMD EPYC), summing to 2.9 min.", "r²SCAN relaxation in a fixed cell (24 atoms, 9 k-points, cell with vacuum, 4 steps): 34 s on 4 vCPUs (AMD EPYC).", "r²SCAN single point, 12 runs: from 14 s (12 atoms, 80 k-points) to 1.7 min (48 atoms, 8 k-points, cell with vacuum) on 4 vCPUs (AMD EPYC), summing to 7.7 min.", "r²SCAN single point, 3 runs (cell with vacuum): from 18 s (48 atoms, 9 k-points) to 33 s (72 atoms, 8 k-points) on 16 vCPUs (AMD EPYC), summing to 77 s.", "r²SCAN single point with band energies, 4 runs (cell with vacuum): from 23 s (36 atoms, 16 k-points, bands at 20 k-points) to 78 s (72 atoms, 8 k-points, bands at 18 k-points) on 16 vCPUs (AMD EPYC), summing to 3.1 min.", "r²SCAN single point with band energies, 2 runs (12 atoms, bands at 1 k-point): 8 s (5×5×5 k-mesh) and 10 s (75 k-points) on 4 vCPUs (AMD EPYC).", "HSE06 single point with band energies (12 atoms, 5×5×5 k-mesh, bands at 1 k-point): 42 s on 16 vCPUs (AMD EPYC).", "HSE06 single point, 4 runs (cell with vacuum): from 90 s (24 atoms, 9 k-points) to 19 min (48 atoms, 6 k-points) on 16 vCPUs (AMD EPYC), summing to 35 min.", "Together these used 15 vCPU-hours.", "These runs were for 4 cuts of its faces together."]}}